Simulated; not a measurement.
{"formula": "Ca2B6O11", "space_group": "P2_1/c", "property": "point defect", "of": {"defect": "Ca vacancy", "site": ["Ca", "4e", 0.0251, 0.0085, 0.2814]}, "method": {"name": "r²SCAN supercell at one k-point, searched from several starting structures in PBEsol, corrected for its size, and set against HSE06's band edges", "program": "VASP 6.6.1, with our DFT code for the band edges and the permittivity, and pydefect 0.10.1 for the correction", "known_error": "This sort of defect wasn't checked systematically, but donors' levels deeper than 0.1 eV were 0.4 eV from measured ones on average, and anion vacancies' 0.6 eV, and localised holes were up to 0.8 eV too deep; formation energies were 0.5 eV off for Schottky and Frenkel pairs, nearly all in halides, and a like calculation of neutral oxygen vacancies was 0.8 eV off."}, "notes": ["At a charge of 0 or above, the vacancy's holes can bond the anions around it in many ways. So further starting structures brought those anions together, or moved one towards the empty site. The most promising new structures, if any, were also relaxed in r²SCAN, and count where it finds them clearly lower. A still lower one isn't ruled out.", "The remaining notes are on the crystal's structure and ground state.", "The gap in r²SCAN is typically 20 to 30% too narrow, by our tests."], "caution": "Some of these results are doubtful; see the notes after them.", "values": {"host_band_gap_eV": 7.52, "stable_charges": null, "transition_levels": [{"charges": "0/-1", "above_valence_band_eV": null, "below_conduction_band_eV": null}, {"charges": "-1/-2", "above_valence_band_eV": 2.51, "below_conduction_band_eV": 5.01, "kind": "hole localised at the defect"}], "formation_energy_with_fermi_level_at_valence_band_top_eV": {"+2": 2.97, "0": null, "-1": 4.72, "-2": 7.23}, "formation_energy_with_fermi_level_in_mid_gap_eV": -0.29, "growth_for_these_energies": {"favours_the_defect": "most", "chemical_potentials_from_elements_at_0_K_eV": {"Ca": -6.59}, "in_equilibrium_with": ["O₂ gas at 1000 K and 1 bar", "solid CaB₄O₇ from the Materials Project"]}, "opposite_growth": {"chemical_potentials_from_elements_at_0_K_eV": {"Ca": -3.05}, "in_equilibrium_with": ["solid CaB₂O₄ from the Materials Project", "solid B₆O from the Materials Project"], "adds_to_formation_energy_eV": 3.54}, "unpaired_electrons": {"-1": 1, "-2": 0}, "capture_of_a_carrier": {"charge_before": -1, "captures": "electron", "zero_phonon_line_eV": 5.01, "relaxation_energy_eV": 1.43, "mean_phonon_energy_meV": 123, "huang_rhys_factor": 11.7, "classical_barrier_to_nonradiative_capture_eV": 2.24, "emission_peak_if_radiative_eV": 3.58, "emission_width_at_300_K_eV": 1.0}}, "structure": {"cell": {"a": 8.568, "b": 10.724, "c": 8.631, "beta": 111.31}, "sites": [["Ca", "4e", 0.0251, 0.0085, 0.2814], ["Ca", "4e", 0.4157, 0.1615, 0.6406], ["B", "4e", 0.0092, 0.2495, 0.9881], ["B", "4e", 0.196, 0.237, 0.3073], ["B", "4e", 0.24, 0.6157, 0.6212], ["B", "4e", 0.2852, 0.6554, 0.1006], ["B", "4e", 0.287, 0.0635, 0.9599], ["B", "4e", 0.4163, 0.08, 0.267], ["O", "4e", 0.0709, 0.1988, 0.1543], ["O", "4e", 0.0803, 0.6527, 0.6261], ["O", "4e", 0.1142, 0.6351, 0.0287], ["O", "4e", 0.1437, 0.195, 0.4448], ["O", "4e", 0.2199, 0.5506, 0.463], ["O", "4e", 0.2239, 0.1241, 0.8075], ["O", "4e", 0.326, 0.5352, 0.7647], ["O", "4e", 0.3458, 0.7264, 0.6376], ["O", "4e", 0.362, 0.1803, 0.3462], ["O", "4e", 0.3983, 0.5582, 0.1378], ["O", "4e", 0.3997, 0.1189, 0.0959]], "relaxed_in": "r²SCAN", "starting_structure": "a calculated one from the Materials Project"}, "ground_state": {"method": "r²SCAN", "program": "our DFT code", "energy_above_hull_meV_per_atom": 0, "magnetic_order": "none"}, "notes_on_the_results": {"notes": ["Charges from +2 to −2 were calculated, in a supercell of 76 atoms whose images lie 8.6 Å apart. There, at one mean-value k-point, away from Γ, VASP relaxed 55 defect structures with PBEsol, and then, with r²SCAN, the best at each charge that the defect held. A relaxation stops, often at its first step in the second functional, once it is predicted to gain under 4 meV more in the first or 8 meV in the second, and that gain is counted. One that runs out of steps may have up to 50 meV left. The size correction (after Kumagai and Oba) uses a static permittivity of 6.6 to 7.3 by axis. Of two sites it is on the one that is lowest at a charge of −2, by 0.18 eV in PBEsol. Its other charges were started only there, and on another site its levels may differ.", "Aligned by the mean electrostatic potential, HSE06's valence-band top lies 0.86 eV below r²SCAN's, and its conduction-band bottom 0.35 eV above r²SCAN's, whose gap is 6.31 eV with the supercell's settings. Unless it is said below, a deep level stays put while those edges move, so its depth changes by that edge's shift.", "The level (0/−1) isn't given: a further hole may well be held like the one before it, but this method can't show how deeply. At the level (−1/−2) the hole is localised on a single O (one with 2 B neighbours). Its energy is taken from the orbital that it empties, in the distorted cell with that orbital filled, since r²SCAN would spread it out, and moves with the valence-band top from r²SCAN to HSE06.", "At a charge of −2, its 8 nearest O (at first 2.34 to 2.72 Å away) move about 0.1 Å outwards, and its 2 nearest B (at first 2.83 Å away) move about 0.1 Å inwards. At a charge of +2, one O atom nearby moves 3.7 Å, into the empty site, and then has 2 O at 1.47 Å. At a charge of −1 the defect has the localised hole. 81% of its orbital is on one O, with 6% on another O nearby. The first O's 2 bonds to B, of 1.40 Å, lengthen by 0.12 Å.", "At a charge of 0 it or the atoms near it can rearrange, but the best such structure that was found misses being stable by 0.61 eV where it comes nearest: one O atom nearby moves 1.8 Å, and then has 1 B at 1.43 Å and 1 O at 1.48 Å.", "At a charge of −1 the defect can capture an electron from the conduction-band bottom, which frees 5.01 eV. The atoms then move, by 1.4 amu^½ Å in mass-weighted distance, and give 1.43 eV to phonons, so the emission peaks at 3.58 eV. Of that relaxation, 0.43 eV is the correction for the cell's size, mostly for the ions' polarisation beyond it. The motion and its forces are only those within the cell. By the forces that set off that motion, the phonons' mean energy is 123 meV, and so the Huang–Rhys factor is 12. That makes the band 0.99 eV wide at half its height in the cold, and 1.00 eV at 300 K. The two states' parabolas cross 2.2 eV up, which is the classical barrier to capture without light. Any error in HSE06's gap passes into these energies. Stiff modes rule the phonons' mean energy, so the Huang–Rhys factor is a lower bound. The electron is taken from its band's edge, though by this method it first traps itself in this crystal, by 1.54 eV, which would lower the zero-phonon line by as much. In our tests in GaN, this method's emission peaks were 0.15 to 0.9 eV too low.", "These further numbers aren't settled. By r²SCAN's own states, at +2, +1, 0, −1 and −2, without the trapped one, (+2/0) lies 0.89 eV above the valence-band top, (0/−2) lies 1.24 eV above the valence-band top and the metastable (0/−1) lies 1.72 eV above the valence-band top. A carrier in a wide orbital is counted from its band edge there, and moves with it from r²SCAN to HSE06. The energy of so spread a hole depends on the cell. At its one k-point, the perfect crystal's highest filled level lies 0.12 eV below the valence-band top.", "By this method a hole also traps itself in the perfect crystal, by 0.97 eV, so no more than the rest of its depth binds it to the defect. Whether a charge more positive than 0 is stable isn't known, since that turns on an energy that this method can't give.", "These numbers aren't settled, and are only for information. The charges that came out stable are +2, −1 and −2. With the Fermi level at the valence-band top, the formation energy came out at 3.94 eV at a charge of +1 and 4.47 eV or less at 0. A bound isn't a run's energy, but that of the next charge with a weakly bound carrier added. Counted from the valence-band top, the runs put the level (+2/−1) at 0.58 eV.", "O₂ is taken as no richer than at 1000 K and 1 bar, and all else is at 0 K. With the Fermi level less than 3.90 eV below the conduction-band bottom its energy is below zero, so it would form until it had pushed the Fermi level back.", "The size correction reaches 1.6 eV, so the energy at a charge of −2 is less sure. Only the nearest neighbours are listed, so longer bonds may be left out. HSE06 often makes so wide a gap too narrow, by a few tenths of an eV or, in the widest, by over 2 eV, so levels may lie further from one edge or both than is given, and one just inside the true gap may be missed. The edges' error also passes into the formation energies of charged states, and of those with a shallow or localised carrier."]}, "run_times": {"this_property": ["Our DFT code, r²SCAN single point (76 atoms, 16 k-points): 23 s on 16 vCPUs (Intel Xeon).", "Our DFT code, HSE06 single point (76 atoms, 8 k-points): 2.4 min on 32 vCPUs (Intel Xeon).", "Our DFT code, r²SCAN single point with band energies (76 atoms, 36 k-points, bands at 4 k-points): 23 s on 16 vCPUs (Intel Xeon).", "Our DFT code, r²SCAN DFPT Γ-point phonons, permittivity and Born charges with their ground state (76 atoms, 16 k-points, further k-points of its own for the field's response): 12 min on 16 vCPUs (Intel Xeon).", "pydefect, finite-size charge corrections, 48 runs: 1 to 4 s each on 4 vCPUs, summing to 1.9 min.", "Its runs, timed or not, include those on the perfect crystal, and any on an element, but not those behind its hull of competing phases."]}}